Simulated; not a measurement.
{"formula": "SrMo2(PO4)3", "space_group": "R-3c", "property": "surface energy and work function", "of": {"face": "(1 0 -1 4)", "termination": "O, with O at 0.09 Å and Mo at 0.21 Å beneath it as cut"}, "method": {"name": "r²SCAN on a slab", "program": "dft", "known_error": "In our r²SCAN tests on four faces of Fe and Ni, work functions were 0.25 to 1.0 eV too low, and Fe's mean surface energy matched measurement; other magnets' are untested."}, "notes": ["The slab was started in the crystal's magnetic order, and no other was tried at the face.", "The surface stress is rough: in our test on one face of a metal, it went from 0.8 to 1.9 N/m with the mesh and the thickness.", "The moments are sizes, for each element's outermost atoms, however deep those lie. Each is within a sphere whose radius is about 0.4 of its atom's shortest bond, so a change in that bond at the face changes the value by that alone.", "The cut breaks 7.3 Mo–O (2.07 to 2.08 Å) and 3.6 Sr–O (2.56 Å) bonds per nm², for the two new faces together.", "The slab's atoms weren't shaken in DFT, so any distortion that orders the orbitals at the face may have been missed. In our tests with a U on six faces whose ions have a choice of orbitals, shaking lowered two surface energies, by 12 and 23%.", "The slab is bare and stoichiometric. A learned potential (PET-OMat) chose its cut and starting positions, from which r²SCAN relaxed it, with its middle held. A reconstruction may have been missed, and no other thickness was tried.", "The remaining notes are on the crystal's structure and ground state.", "Without a U, r²SCAN can turn an insulating oxide or halide with moments into a metal.", "r²SCAN can give a metal moments that are too large, or that the real one lacks, and can choose the wrong order."], "caution": "Some of these results are doubtful; see the notes after them.", "structure": {"cell": {"a": 8.702, "c": 22.944}, "sites": [["Sr", "6b", 0, 0, 0], ["Mo", "12c", 0, 0, 0.1472], ["P", "18e", 0.2891, 0, 0.25], ["O", "36f", 0.0232, 0.1913, 0.9118], ["O", "36f", 0.027, 0.2085, 0.1946]], "relaxed_in": "r²SCAN", "starting_structure": "a calculated one from the Materials Cloud three-dimensional crystals database, as copied in the data set Massive Atomic Diversity", "slab": {"atoms": 108, "thickness_A": 13.7, "surface_cell": {"a": 8.68, "b": 12.68, "gamma": 90.0}}}, "values": {"surface_energy_J_per_m2": 0.88, "work_function_eV": 4.96, "tensile_surface_stress_averaged_over_directions_N_per_m": 0.1, "outer_atoms_move_out_from_slab_middle_A": {"O": -0.31}, "moment_within_spheres_of_topmost_atoms_μB": {"Mo": 1.21}, "their_moment_within_spheres_in_the_crystal_μB": {"Mo": 1.39}}, "ground_state": {"method": "r²SCAN", "program": "dft", "energy_above_hull_meV_per_atom": 10, "magnetic_order": "ferromagnetic", "kind_of_order_is_decided_in_this_method": false}, "notes_on_the_results": {"notes": ["Relaxed in the learned potential, the crystal itself gains a little by distorting, which may have lowered this surface energy by up to 0.04 J/m².", "In r²SCAN+U (U = 2.7 eV on Mo) the crystal has a gap of 1.39 eV. Here it's relaxed and cut without the U, since our slabs can't be started from the orbitals that it fills with one. The slab's d or f electrons may still have settled in other orbitals than the crystal's, which isn't checked directly.", "The remaining notes are on the crystal's structure and ground state.", "The magnetic order is undecided, since the lowest states are too close to rank with confidence.", "A distortion to a lower symmetry strains the crystal by up to 0.4% and shifts atoms by up to 0.04 Å, which is averaged out in the structure that is given.", "The ground state's Fermi level lies about 0.2 eV below a gap of about 1.6 eV, with 2 holes between them for every 36 atoms."]}, "run_times": {"this_property": ["The learned potential PET-OMat, first guess at the structure, which DFT may not use (36 atoms): 9 s on 4 vCPUs (AMD EPYC).", "The learned potential PET-OMat, screening and relaxations of candidate slabs, 4 runs: from 2.6 min (at most 96 atoms, 1 face) to 19 min (at most 200 atoms, 10 faces) on 16 vCPUs, summing to 29 min.", "r²SCAN relaxation in a fixed cell, 4 runs (spin-polarised, cell with vacuum): from 71 min (72 atoms, 20 k-points, 12 steps) to 2.7 h (72 atoms, 25 k-points, 14 steps) on 16 vCPUs, summing to 7.5 h.", "r²SCAN single point (108 atoms, 35 k-points, spin-polarised, cell with vacuum): 7.4 min on 32 vCPUs (Intel Xeon).", "r²SCAN single point, 6 runs (spin-polarised): from 6.4 min (36 atoms, 462 k-points) to 69 min (72 atoms, 49 k-points, cell with vacuum) on 16 vCPUs, summing to 2.8 h.", "r²SCAN single point with band energies (72 atoms, 42 k-points, bands at 14 k-points, spin-polarised, cell with vacuum): 20 min on 16 vCPUs (Intel Xeon).", "Together these used 181 vCPU-hours.", "These runs were for 4 cuts of its faces together."]}}